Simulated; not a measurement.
{"formula": "Mg5AlSn4", "space_group": "P4/mmm", "property": "Mössbauer parameters", "of": {"nucleus": "119Sn"}, "method": {"name": "r²SCAN", "program": "dft", "known_error": "In our tests its isomer shifts missed 27 measured ones by 0.12 mm/s on average, and its splittings were typically a quarter off, and too large for tin(II)."}, "notes": ["The parameters are for atoms at rest. Velocities are for the γ ray of 23.87 keV. The splitting has the sign of eQVzz, for the excited level's tabulated quadrupole moment Q of −132 mb (Stone, IAEA, INDC(NDS)-0833, 2021). A site's number counts its element's sites in the structure's order.", "The isomer shift is against CaSnO₃ or SnO₂, from the density at the nucleus by a straight line that is fitted to the measured shifts of 27 sites. How well it ranks similar crystals hasn't been tested.", "Spin–orbit coupling is left out, which can move the gradients at and beside Sn. In our tests it moved some heavy elements' by next to nothing, and Bi's in Bi₂Se₃ by over half.", "The remaining notes are on the crystal's structure and ground state.", "r²SCAN puts grey tin, the reference for Sn, about 0.1 eV per atom too far below white tin, the metal (against the real difference in Mehl et al., arXiv:2010.07168). So a metal's formation energy can be about 0.1 eV too high for each Sn atom, as our fit to measured intermetallics also finds, with a wide scatter. That changes its energy above the hull only where elemental Sn is a competing phase."], "caution": "The crystal's structure or ground state is in some doubt; see the notes after the results.", "structure": {"cell": {"a": 3.247, "c": 21.371}, "sites": [["Mg", "1a", 0, 0, 0], ["Mg", "2g", 0, 0, 0.2044], ["Mg", "2g", 0, 0, 0.4098], ["Al", "1d", 0.5, 0.5, 0.5], ["Sn", "2h", 0.5, 0.5, 0.1019], ["Sn", "2h", 0.5, 0.5, 0.3057]], "relaxed_in": "r²SCAN", "starting_structure": "a calculated one from the Alexandria database"}, "values": {"sites": {"Sn1": {"isomer_shift_mm_per_s": 2.42, "quadrupole_splitting_mm_per_s": 0.92, "Vzz_1e21_V_per_m2": -11.1, "asymmetry": 0, "Vzz_axis": "along c"}, "Sn2": {"isomer_shift_mm_per_s": 2.44, "quadrupole_splitting_mm_per_s": 0.82, "Vzz_1e21_V_per_m2": -9.86, "asymmetry": 0, "Vzz_axis": "along c"}}, "mean_isomer_shift_mm_per_s": 2.43}, "ground_state": {"method": "r²SCAN", "program": "dft", "energy_above_hull_meV_per_atom": 148, "magnetic_order": "none"}, "notes_on_the_results": {"notes": ["By Löwdin's projections, Sn1's valence shell holds 1.72 s and 3.34 p electrons, of which the p orbital along the axis of Vzz holds 1.37 electrons, and the two across it 0.98 each on average; Sn2's valence shell holds 1.73 s and 3.30 p electrons, of which the p orbital along the axis of Vzz holds 1.33 electrons, and the two across it 0.99 each on average. These counts move charge from anions to cations, so they compare only between sites with like neighbours, and to about 0.03 electron. In our tests such counts followed large changes of a gradient, but not always those of about 10%. In a few test crystals an s electron was worth about +3.6 mm/s of shift, and a p electron −0.4.", "The remaining notes are on the crystal's structure and ground state.", "The crystal's relaxation moved far from the starting structure."]}, "run_times": {"this_property": ["r²SCAN single point with electric field gradients (10 atoms, 1,764 k-points): 9 s on 16 vCPUs (AMD EPYC).", "r²SCAN single point with electric field gradients (10 atoms, 784 k-points): 30 s on 4 vCPUs (Intel Xeon).", "r²SCAN single point (10 atoms, 392 k-points): 30 s on 4 vCPUs (Intel Xeon).", "Together these used 6.4 vCPU-minutes."]}}